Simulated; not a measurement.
{"formula": "CuSbAs2", "space_group": "I-42d", "property": "Mössbauer parameters", "of": {"nucleus": "121Sb"}, "method": {"name": "r²SCAN+rVV10", "program": "dft", "known_error": "In our tests its isomer shifts missed 16 measured ones by 0.5 mm/s on average, and its quadrupole couplings missed 83 measured ones of various elements, three of them Sb's, by 10% in the median."}, "notes": ["The parameters are for atoms at rest. Velocities are for the γ ray of 37.13 keV. The coupling is eQVzz, for the ground level's tabulated quadrupole moment Q of −543 mb (Stone, IAEA, INDC(NDS)-0833, 2021).", "The isomer shift is against InSb, from the density at the nucleus by a straight line that is fitted to the measured shifts of 16 sites. In our tests that line put InSb itself at +0.47 mm/s, and not at zero. How well it ranks similar crystals hasn't been tested.", "Spin–orbit coupling is left out, which can move the gradients at and beside Sb. In our tests it moved some heavy elements' by next to nothing, and Bi's in Bi₂Se₃ by over half."], "values": {"sites": {"Sb": {"isomer_shift_mm_per_s": -0.88, "quadrupole_coupling_mm_per_s": 0.24, "Vzz_1e21_V_per_m2": -0.55, "asymmetry": 0, "Vzz_axis": "along c"}}}, "structure": {"cell": {"a": 5.745, "c": 11.568}, "sites": [["Cu", "4a", 0, 0, 0], ["Sb", "4b", 0, 0, 0.5], ["As", "8d", 0.2059, 0.25, 0.125]], "relaxed_in": "r²SCAN+rVV10", "starting_structure": "a calculated one from the Alexandria database"}, "ground_state": {"method": "r²SCAN+rVV10", "program": "dft", "energy_above_hull_meV_per_atom": 67, "magnetic_order": "none"}, "notes_on_the_results": {"notes": ["By Löwdin's projections, Sb's valence shell holds 1.59 s and 2.88 p electrons, of which the p orbital along the axis of Vzz holds 0.98 electrons, and the two across it 0.95 each on average. These counts move charge from anions to cations, so they compare only between sites with like neighbours, and to about 0.03 electron. In our tests an imbalance of under 0.2 electron followed the gradient poorly. In a few test crystals an s electron was worth about −19 mm/s of shift, and a p electron +1."]}, "run_times": {"this_property": ["r²SCAN+rVV10 single point with electric field gradients, 2 runs (8 atoms): 15 s (972 k-points) and 19 s (2,025 k-points) on 16 vCPUs (AMD EPYC).", "r²SCAN+rVV10 single point (8 atoms, 432 k-points): 41 s on 4 vCPUs (AMD EPYC).", "Together these used 12 vCPU-minutes."]}}